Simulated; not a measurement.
{"fragment": "SiH3N(CH3)2", "formula": "SiC2H9N", "covered_by": "N(CH3)2*, 6 in the cell, or 3.8 a nm²", "face": "IrSi(011)", "about": "Part of a network of reactions for the thermal atomic layer deposition of IrSi on itself. The slab was cut from the crystal at rev-vdW-DF2's lattice (a = 5.556, b = 3.295, c = 6.265 Å), and is 7.4 Å thick, with its lowest 50% of atoms held and Si outermost. In rev-vdW-DF2 it had the lowest surface energy, by only 1 to 3%, of 38 endings of 9 low-index faces that aren't polar, each in its smallest cell, at chemical potentials midway between those of the film's equilibria with its two neighbouring solids. In rev-vdW-DF2's tests of this slab with Cl, CO and an adatom, a finer k-mesh than the energies' moved an energy of adsorption by up to 0.03 eV (1.6%), and more held layers by 0.07 eV (4.1%), where the percentages are of those energies' mean size.", "method": "Plane-wave PAW DFT in our DFT code. rev-vdW-DF2 made the structures and vibrations, from starts that learned potentials proposed, and r²SCAN+rVV10, optB88-vdW and RPBE are single points on those structures. optB88-vdW is close kin to rev-vdW-DF2, so their agreement shows little. RPBE has no dispersion, so it binds large fragments too weakly, to the slab and to each other. A star marks what is adsorbed. Energies are electronic, with no zero-point energy unless they say so. PET-MAD ran with D3 dispersion. The slab is Ir48Si48, with its lowest 48 atoms held, in a cell of 1.57 nm² by 27.5 Å, with a dipole correction. Its k-mesh is 2×2 shifted for structures and 2×2 shifted for energies, which are extrapolated from a Gaussian smearing of 0.2 eV. Each energy had a search for lower electronic states. rev-vdW-DF2's also tested for a magnet, and the other methods have spin only where it found one. In a bond or a structure the slab's atoms are marked (s) and the layer's (l), and z is from the slab's highest atom under the layer alone. Atoms count as bonded within 1.22 times the sum of their covalent radii plus 0.1 Å, and hollows of different stacking aren't told apart. Wavenumbers are with the slab held still, so by the reduced mass the stretch of a bond to one of its atoms is too low, by up to about half where that atom is much the lighter. The layer is held still too, so the stretch of a heavy atom's bond to one of its light atoms can be several times too low. The layer's copies are spectators, and whatever the equation names is added to them. Every structure has that same count, which stay whole on the slab but are arranged anew, and its energy is taken against the layer alone, as its own search arranged it, which needn't be the lowest way. What is added can squeeze the spectators into the rest of a small cell, which can cost more than on a wide face at this coverage. Only a metal atom that is added, bare or in a complex, may bond to spectators, and not if one of its ligands is their like. Any other bond to one counts as another species, and so as another step. Whether such a layer would form, or last at a process's temperature, isn't tested here.", "the_layer_alone_in_rev-vdW-DF2": {"copies_by_their_bonds": {"N to 1 Si": 6}}, "known_errors": ["Against 9 binding energies of H, O and small molecules on Ru, Rh and Ir, derived from measurements, the mean absolute error was 0.33 eV (29% of the mean size) in rev-vdW-DF2, 0.49 (43%) in r²SCAN+rVV10, 0.33 (29%) in optB88-vdW and 0.29 (25%) in RPBE. In rev-vdW-DF2, all of them were too strong. RPBE's error is mostly that of NH₃ and two alkanes, which it binds too weakly or not at all. In rev-vdW-DF2, 7 differences between them of over 0.2 eV (0.61 on average) were 25% off, and 100% had the right sign. So rev-vdW-DF2 missed our pass mark (0.2 eV and 25%, with differences under 50% off and 85% right in sign). Trends between faces are barely tested. No measured case had a halogen, a precursor or a large ligand, or was on Mo or a compound.", "That check is of clean faces. Among spectators only two values were checked, water's binding among O on Ru and CO's barrier to burning among O on Rh (with 0.44 of a layer, against the measured 0.5), and the mean absolute error was 0.18 eV (20% of the mean size) in rev-vdW-DF2, 0.33 (37%) in r²SCAN+rVV10, 0.18 (21%) in optB88-vdW and 0.27 (30%) in RPBE. These are too few for a pass.", "A lower arrangement may exist. A fragment that is no step's reactant has seldom had such a start.", "Of 161 random states and tops on covered faces, a search twice as long from another seed found one lower by over 0.1 eV for 29 (18%), by 1.12 eV at most, and only a higher one for 25. It found one for 1 of the 2 that had none.", "In 14 random cases with no spin in the narrower cells, VASP's r²SCAN+rVV10 gave the saddles' heights over their two ends within 0.008 eV of this program's on average (1.0% of their mean size), and 0.04 eV at worst."], "search": "The learned potential PET-MAD relaxed 56 starts, and then 32 changes to the lowest. The starts brought the free molecule down onto the layer or into a hole in it, or took its poses from the clean face, so a lower form may lie behind a barrier. Some were set aside, as it broke up (11 starts); it bonded to a spectator (1 start). Another learned potential relaxed the lowest again. DFT relaxed 3 of the proposed structures.", "reaction": "SiH3N(CH3)2(g) → SiH3N(CH3)2*", "its_energy_eV": {"covered": {"rev-vdW-DF2": -0.49, "r²SCAN+rVV10": -0.78, "optB88-vdW": -0.61, "RPBE": 1.67, "range": "2.45 eV, 276% of their mean size (0.29 eV without RPBE)", "signs": "differ, but only by RPBE's"}, "clean": {"rev-vdW-DF2": -1.49, "r²SCAN+rVV10": -1.75, "optB88-vdW": -1.49, "RPBE": -0.35}}, "rise_from_the_clean_face_eV": {"rev-vdW-DF2": 1.0, "r²SCAN+rVV10": 0.97, "optB88-vdW": 0.87, "RPBE": 2.02, "range": "1.15 eV, 95% of their mean size (0.13 eV without RPBE)", "signs": "agree"}, "in_rev-vdW-DF2": {"bonded": "N to 1 Si", "bonded_on_the_clean_face": "N to 1 Si", "bonds_to_the_slab_Å": {"N5–Si(s)": [2.01]}, "own_bonds_Å": {"C1–N5": 1.49, "N5–C6": 1.49, "N5–Si10": 1.83, "Si10–H11": 1.5, "Si10–H12": 1.48, "Si10–H13": 1.48}, "bader_charge_e": -0.05, "bader_charges_e": {"C1": 0.24, "N5": -1.52, "C6": 0.24, "Si10": 2.71}, "work_function_eV": {"the_layer_alone": 3.96, "with_it": 3.63}, "wavenumbers_cm-1": "87 112 115 150 183 224 248 285 294 300 356 442 601 626 676 866 879 895 916 1004 1096 1104 1169 1206 1384 1412 1415 1423 1443 1446 2130 2223 2247 2909 2933 2995 3003 3024 3077", "to_the_nearest_spectators_Å": ["H2–H(l) 2.06", "H7–H(l) 2.07", "H4–N(l) 2.16"], "structure_Å": "C1 0.00 0.00 2.62; H2 -0.97 0.46 2.43; H3 0.14 -0.17 3.70; H4 0.78 0.67 2.23; N5 0.09 -1.29 1.88; C6 1.43 -1.88 2.14; H7 2.18 -1.18 1.76; H8 1.57 -2.05 3.22; H9 1.54 -2.83 1.58; Si10 -1.20 -2.38 2.59; H11 -0.81 -2.43 4.04; H12 -2.52 -1.73 2.44; H13 -1.13 -3.73 2.00; Si(s) -0.04 -0.99 -0.10; H(l) -2.55 1.78 2.61; H(l) 3.92 -2.28 2.05; N(l) 1.10 2.74 1.69"}, "doubts": ["Some of these results are doubtful; see the notes after them."], "notes_on_the_results": {"doubts": ["On PET-MAD 12 of 56 starts of SiH3N(CH3)2* broke up, so it may split where it reaches the slab, as most of those starts put it in a ready hole in the layer. Its state is only the lowest that stayed whole.", "SiH3N(CH3)2* on the clean face has a pose 0.61 eV lower in rev-vdW-DF2 that counts as broken, though its Si–H distance is only 2.02 Å, so its energy depends on where a bond is taken to end.", "In rev-vdW-DF2 1 of 5 starts of SiH3N(CH3)2* on the clean face didn't stay as they were. The lowest of those became SiH2N(CH3)2* + H*, 0.61 eV below the given state, which may be short-lived.", "On PET-MAD 19 of 112 starts of SiH3N(CH3)2* on the clean face broke up, so it may split as it lands. Its state is only the lowest that stayed whole."]}, "run_times": ["a search for a fragment's layers with the learned potential PET-MAD (177 atoms): 5,671 s on 16 vCPUs (AMD EPYC).", "anneals by molecular dynamics, and relaxations with a learned potential, and not DFT (150 atoms): 94 s on one shared H100.", "relaxations with a learned potential, and not DFT, 2 runs (150 to 163 atoms): 2 s each on one shared H100.", "rev-vdW-DF2 relaxation of a slab in our DFT code, 8 runs (150 to 163 atoms): 131 to 993 s each on 16 vCPUs (AMD EPYC, Intel Xeon).", "rev-vdW-DF2 single point on a slab in our DFT code, with a search for lower electronic states, 4 runs (150 to 163 atoms): 39 to 484 s each on 16 vCPUs (AMD EPYC, Intel Xeon).", "a search for a fragment's poses with the learned potential PET-MAD (109 atoms): 1,099 s on 16 vCPUs (AMD EPYC).", "a search for a fragment's poses among spectators with the learned potential PET-MAD (163 atoms): 1,097 s on 16 vCPUs (AMD EPYC).", "r²SCAN+rVV10 single point on a slab in our DFT code, with a search for lower electronic states, 2 runs (150 to 163 atoms): 181 to 368 s each on 16 vCPUs (AMD EPYC, Intel Xeon).", "optB88-vdW single point on a slab in our DFT code, with a search for lower electronic states, 2 runs (150 to 163 atoms): 81 to 106 s each on 16 vCPUs (Intel Xeon).", "RPBE single point on a slab in our DFT code, with a search for lower electronic states, 2 runs (150 to 163 atoms): 37 to 123 s each on 16 vCPUs (AMD EPYC, Intel Xeon).", "rev-vdW-DF2 force constants of an adsorbate by finite differences in our DFT code, 3 runs (163 atoms): 568 to 2,794 s each on 16 vCPUs (AMD EPYC, Intel Xeon)."]}